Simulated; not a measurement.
{"formula": "Ag2Se", "space_group": "Cmcm", "property": "relaxed structure and formation energy", "method": {"name": "r²SCAN", "program": "dft", "known_error": "On compounds other than oxides and halides in our tests, it missed measured formation enthalpies by 0.06 eV per atom and volumes by 1.6% on average. Its competing phases and elements may have used any of our builds. Put on one zero, their energies agreed within 0.13 meV per atom in nine of ten, but about one magnetic run in fifty ended in another state."}, "notes": ["The hull is built from a list of measured and predicted phases of these elements, in the same method. Most of those were relaxed by a learned potential and then loosely by DFT, which in a few left the potential's cell as it was.", "In our tests the cohesive energies of 22 transition metals missed by 0.4 eV per atom on average, and a compound carries its elements' errors in proportion.", "A label such as Ag1 counts that element's sites, in the structure's order.", "A crystal with this formula and space group has been made, but this one began from another, predicted structure, and needn't have the same arrangement of atoms.", "The formation energy is relative to fcc Ag and trigonal Se.", "r²SCAN puts Cu's and Ag's filled d levels too high, so such a compound's gap is typically 0.6 to 1.1 eV too narrow, and can close."], "values": {"formation_energy_eV_per_atom": -0.114, "energy_above_hull_meV_per_atom": 18, "cohesive_energy_eV_per_atom": 2.87, "band_gap_eV": 0.9, "gap_is_direct": false, "least_direct_gap_eV": 0.93, "density_g_per_cm3": 7.12, "volume_Å3_per_atom": 22.9, "magnetic_order": "none", "dimensions_of_bonding": 3, "is_polar": false, "nearest_neighbours_Å": {"Ag–Se": 2.52}, "neighbours": {"Ag1": "2 Se at 2.52 Å (180° apart) and 4 Ag at 3.06 Å", "Ag2": "3 Se (2 at 2.62 and 1 at 2.73 Å) and 4 Ag at 3.06 Å", "Se": "5 Ag (2 at 2.52, 2 at 2.62 and 1 at 2.73 Å)"}, "lowest_mixture_of_other_formulas": [{"formula": "Ag5Se3", "space_group": "P-1", "share_of_atoms": 0.889, "formation_energy_eV_per_atom": -0.081, "structure_is_from": "Alexandria"}, {"formula": "Ag", "share_of_atoms": 0.111}], "energy_above_that_mixture_meV_per_atom": -42}, "measured": ["Measured on Ag2Se (P212121): band gap 0.2 eV (polycrystal).", "Measured on Ag2Se (β, orthorhombic, P212121): band gap 0.15 eV (bulk).", "Measured on Ag2Se (phase not stated): band gap 0.15 eV (298 K, direct).", "Measured on Ag2Se (orthorhombic, P212121): band gap 0.15 eV.", "Measured on Ag2Se (P212121): cohesive energy 2.91 eV per atom (heats of formation).", "Measured on Ag2Se (P212121): density 8 g/cm³.", "Measured on Ag2Se (α, orthorhombic, P212121): density 8.25 g/cm³ (pycnometric).", "Measured on Ag2Se (orthorhombic, P212121): density 8.237 g/cm³ (293 K, X-ray diffraction).", "Measured on Ag2Se (P212121): formation enthalpy -0.15 eV/atom (298 K, thermochemical tables).", "Measured on Ag2Se (P212121): formation enthalpy -43 kJ/mol (298 K, thermochemical tables).", "Measured on Ag2Se (P212121): formation enthalpy -37.67 kJ/mol.", "Measured on Ag2Se (P212121): volume 19.86 Å³/atom (290 K, diffraction)."], "structure": {"cell": {"a": 4.706, "b": 7.779, "c": 7.507}, "sites": [["Ag", "4a", 0, 0, 0], ["Ag", "4c", 0, 0.4323, 0.25], ["Se", "4c", 0, 0.783, 0.25]], "relaxed_in": "r²SCAN", "before_relaxation": {"source": "a calculated one from the Open Quantum Materials Database", "space_group": "Cmcm", "cell": {"a": 4.68, "b": 7.861, "c": 7.786}, "sites": [["Ag", "4a", 0, 0, 0], ["Ag", "4c", 0, 0.4488, 0.25], ["Se", "4c", 0, 0.7935, 0.25]]}}, "notes_on_the_results": {"notes": ["DFT reaches this structure both by itself and after a learned potential has taken the relaxation's first steps. No distortion of lower symmetry was looked for, except any that an order of spins or orbitals brings, so the crystal may be unstable against one.", "Through its 2 Se, Ag1 shares corners with 8 Ag (Ag–Se–Ag 73 to 132°). Through its 3 Se, Ag2 shares corners with 12 Ag (Ag–Se–Ag 73 to 132°).", "The crystal lies 18 meV per atom above another structure of this formula, a measured one (COD 2230972) in space group P2_12_12_1. That structure has a formation energy of −0.132 eV per atom and 20.1 Å³ per atom, and is listed with 12 atoms in its primitive cell. On its own mesh of k-points, that structure's gap is 0.1 eV in r²SCAN (a full calculation, which looks between those k-points, may find it up to 1 eV narrower, or closed).", "The relaxed crystal is itself among the listed phases, one built by analogy.", "No moments survive from a start with parallel spins.", "The band gap is indirect, from Γ to a point near k = (0, 0.11, 0). At their nearest, the two edges' k-points lie 0.09 Å⁻¹ apart. The least direct gap lies at a point near k = (0, 0.1, 0). Here k is in the reciprocal axes of the conventional cell."]}, "run_times": {"relaxation_and_ground_state": ["The learned potential PET-MAD, first guess at the structure, which DFT may not use (6 atoms): 11 s on 4 vCPUs (AMD EPYC).", "r²SCAN single point, 4 runs (6 atoms): from 9 s (75 k-points, spin-polarised) to 18 s (384 k-points) on 4 vCPUs (Intel Xeon), summing to 51 s.", "r²SCAN relaxation, 2 runs (6 atoms, 75 k-points, 5 steps): 12 s each on 4 vCPUs (Intel Xeon).", "r²SCAN single point with band energies, 4 runs (6 atoms, 75 k-points): from 7 s (bands at 10 k-points) to 12 s (bands at 94 k-points) on 4 vCPUs (Intel Xeon), summing to 33 s.", "Together these used 7.9 vCPU-minutes."]}}